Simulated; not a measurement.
{"step": "Ni(dmap)2* → Ni(CH3N(CH3)CH2C(CH3)O)(dmap)* + H*", "covered_by": "C2H5*, 8 in the cell, or 4.9 a nm²", "abbreviations": {"dmap": "1-dimethylamino-2-propoxide, C5H12NO"}, "face": "NiAl(110)", "about": "Part of a network of reactions for the thermal atomic layer deposition of NiAl on itself. The slab was cut from the crystal at rev-vdW-DF2's lattice (a = 2.881 Å), and is 6.2 Å thick, with its lowest 50% of atoms held and Al and Ni outermost. In rev-vdW-DF2 it had the lowest surface energy of 8 endings of 5 low-index faces that aren't polar, each in its smallest cell, at chemical potentials midway between those of the film's equilibria with its two neighbouring solids. In rev-vdW-DF2's tests of this slab with Cl, CO and an adatom, a finer k-mesh than the energies' moved an energy of adsorption by up to 0.02 eV (1.2%), a wider cell (where the site was the same) by 0.01 eV (1.1%), and more held layers by 0.04 eV (2.9%), where the percentages are of those energies' mean size.", "method": "Plane-wave PAW DFT in our DFT code. rev-vdW-DF2 made the structures and vibrations, from starts that learned potentials proposed, and r²SCAN+rVV10, optB88-vdW and RPBE are single points on those structures. optB88-vdW is close kin to rev-vdW-DF2, so their agreement shows little. RPBE has no dispersion, so it binds large fragments too weakly, to the slab and to each other. A star marks what is adsorbed. Energies are electronic, with no zero-point energy unless they say so. PET-MAD ran with D3 dispersion. The slab is Al56Ni56, with its lowest 56 atoms held, in a cell of 1.64 nm² by 30 Å, with a dipole correction. Its k-mesh is 2×2 shifted for structures and 3×3 for energies, which are extrapolated from a Gaussian smearing of 0.2 eV. Each energy had a search for lower electronic states. rev-vdW-DF2's also tested for a magnet, and the other methods have spin only where it found one. In a bond or a structure the slab's atoms are marked (s) and the layer's (l), and z is from the slab's highest atom under the layer alone. Atoms count as bonded within 1.22 times the sum of their covalent radii plus 0.1 Å, and hollows of different stacking aren't told apart. Wavenumbers are with the slab held still, so by the reduced mass the stretch of a bond to one of its atoms is too low, by up to about half where that atom is much the lighter. The layer is held still too, so the stretch of a heavy atom's bond to one of its light atoms can be several times too low. The layer's copies are spectators, and whatever the equation names is added to them. Every structure has that same count, which stay whole on the slab but are arranged anew, and its energy is taken against the layer alone, as its own search arranged it, which needn't be the lowest way. What is added can squeeze the spectators into the rest of a small cell, which can cost more than on a wide face at this coverage. Only a metal atom that is added, bare or in a complex, may bond to spectators, and not if one of its ligands is their like. Any other bond to one counts as another species, and so as another step. Whether such a layer would form, or last at a process's temperature, isn't tested here. Each reactant and product is at its lowest found, in a cell of its own with the whole layer. But Ni(dmap)2* was sought by landing the free molecule, so a lower form may lie behind a barrier. A path may pass through such a form, and the values still count from the given one.", "the_layer_alone_in_rev-vdW-DF2": {"copies_by_their_bonds": {"C to 1 Al": 5, "C to 1 Al and 1 Ni": 2, "C to 1 Ni": 1}}, "search": "The learned potential PET-MAD began 18 scans and 40 guesses with the bonds half made, tried tops in 96 further arrangements of the spectators, and refined the lowest. A further search put DFT's top on the clean face among the spectators. DFT tried only the lowest few paths, and a lower one may exist. Moves between sites, of the spectators too, are taken to be faster than the step.", "known_errors": ["Against 15 barriers of small molecules on Ru, Rh, Ir and NiAl, derived from measurements (three are those of functionals that match molecular beams, one of them RPBE), the mean absolute error was 0.41 eV (46% of the mean size) in rev-vdW-DF2, 0.50 (55%) in r²SCAN+rVV10, 0.35 (39%) in optB88-vdW and 0.16 (18%) in RPBE. On average rev-vdW-DF2 put the 7 from the gas 0.56 eV (77%) too low, the 5 splittings on the surface 0.29 eV (31%) too low and the 3 recombinations 0.28 eV (22%) too high. In rev-vdW-DF2, 29 differences between them of over 0.2 eV (0.87 on average) were 58% off, and 86% had the right sign. So rev-vdW-DF2 missed our pass mark (0.2 eV and 25%, with differences under 50% off and 85% right in sign). RPBE met it. Trends between faces are barely tested. No measured case had a halogen, a precursor or a large ligand, or was on Mo or a silicide.", "In all 26 whole reactions that were checked against tabulated enthalpies (of metal halides, carbonyls and RuO₄), all four methods put the way from the gaseous precursor to the film too far uphill, by a mean 1.6 to 1.9 eV a molecule (47% to 57% of the mean size). Their spread doesn't show this error, and how it's shared among the steps is unknown.", "That check is of clean faces. Among spectators only two values were checked, water's binding among O on Ru and CO's barrier to burning among O on Rh (with 0.44 of a layer, against the measured 0.5), and the mean absolute error was 0.18 eV (20% of the mean size) in rev-vdW-DF2, 0.33 (37%) in r²SCAN+rVV10, 0.18 (21%) in optB88-vdW and 0.27 (30%) in RPBE. These are too few for a pass.", "A lower arrangement may exist. A fragment that is no step's reactant has seldom had such a start.", "Of 161 random states and tops on covered faces, a search twice as long from another seed found one lower by over 0.1 eV for 29 (18%), by 1.12 eV at most, and only a higher one for 25. It found one for 1 of the 2 that had none.", "In 14 random cases with no spin in the narrower cells, VASP's r²SCAN+rVV10 gave the saddles' heights over their two ends within 0.008 eV of this program's on average (1.0% of their mean size), and 0.04 eV at worst."], "outcome": "The top is a saddle that was converged on DFT's forces, with a negative curvature along its mode. DFT relaxations from its two sides gave the structures before and after it. Those could stop at 0.05 eV/Å, so either may be a shelf and no true minimum.", "top_above_the_reactants_eV": {"covered": {"rev-vdW-DF2": 1.2, "r²SCAN+rVV10": 1.15, "optB88-vdW": 1.17, "RPBE": 2.43, "range": "1.28 eV, 86% of their mean size (0.05 eV without RPBE)"}, "clean": {"rev-vdW-DF2": 1.31, "r²SCAN+rVV10": 1.27, "optB88-vdW": 1.44, "RPBE": 1.71}}, "top_above_the_free_molecule_eV": {"covered": {"rev-vdW-DF2": 0.41, "r²SCAN+rVV10": 0.33, "optB88-vdW": 0.07, "RPBE": 2.75, "range": "2.68 eV, 301% of their mean size (0.34 eV without RPBE)", "signs": "agree"}, "clean": {"rev-vdW-DF2": -0.71, "r²SCAN+rVV10": -1.22, "optB88-vdW": -0.9, "RPBE": 1.42}}, "rise_of_the_top_from_the_clean_face_eV": {"rev-vdW-DF2": 1.12, "r²SCAN+rVV10": 1.56, "optB88-vdW": 0.97, "RPBE": 1.32, "range": "0.59 eV, 47% of their mean size (0.59 eV without RPBE)", "signs": "agree"}, "rates": {"about": "By transition-state theory, at kT/h over the highest in free energy of the top and the two sides, with no tunnelling, diffusion or count of equivalent paths. Where two fragments meet, a constant is per site, and is to be multiplied by both coverages. The adsorbate's atoms vibrate harmonically on a rigid slab, with imaginary modes and those under 50 cm⁻¹ raised to that, which understates the entropy of what is loosely bound. They leave out the layer's own vibrations and the entropy of its arrangements. The products apart have no energy here, so no rise to them is counted.", "°C": [200, 300, 400], "forward": {"rev-vdW-DF2_zero_point_change_to_the_top_eV": -0.19, "rev-vdW-DF2_prefactor_over_the_top_at_300_°C_per_s": "2.0e+12", "log10_rate_constant_per_s": {"rev-vdW-DF2": [1.5, 3.4, 4.8], "r²SCAN+rVV10": [2.0, 3.8, 5.2], "optB88-vdW": [1.7, 3.6, 5.0], "RPBE": [-11.7, -7.4, -4.4], "range": [13.7, 11.2, 9.6], "range_without_RPBE": [0.5, 0.4, 0.4]}}, "from_the_gas": {"about": "Of an ideal gas that is trapped at every collision, and then either leaves or takes this step, on 15 sites a nm². It assumes a free way to where the path begins, which may be a ready hole in the layer, so the real chance may be orders of magnitude lower.", "collisions_per_site_and_s_at_10_Pa": [5000.0, 4500.0, 4200.0], "log10_chance_per_collision_if_the_way_in_is_free": {"rev-vdW-DF2": [-8.7, -8.0, -7.5], "r²SCAN+rVV10": [-8.0, -7.4, -7.0], "optB88-vdW": [-5.1, -5.1, -5.0], "RPBE": [-33.7, -28.6, -25.0], "range": [28.6, 23.5, 20.0], "range_without_RPBE": [3.6, 2.9, 2.5]}}}, "in_rev-vdW-DF2": {"apart": {"Ni(dmap)2*": "it lies clear of the slab"}, "along_the_path": {"before": {"eV_against_the_top_on_the_structures_mesh": -0.78, "parting_C6–H7_Å": 1.12, "bonded": "it lies clear of the slab"}, "top": {"eV_against_the_top_on_the_structures_mesh": 0.0, "parting_C6–H7_Å": 1.95, "bonded": "H to 1 Ni"}, "after": {"eV_against_the_top_on_the_structures_mesh": -0.16, "parting_C6–H7_Å": 2.99, "bonded": "H to 1 Ni"}}, "at_the_top": {"bonds_to_the_slab_Å": {"H7–Ni(s)": [1.59]}, "own_bonds_Å": {"C2–C6": 1.49, "Ni1–O8": 1.86, "C6–O8": 1.29, "C6–C9": 1.51, "Ni1–N12": 1.94, "C9–N12": 1.5, "N12–C13": 1.49, "N12–C17": 1.48, "C21–C25": 1.52, "Ni1–O27": 1.81, "C25–O27": 1.41, "C25–C28": 1.52, "Ni1–N31": 1.93, "C28–N31": 1.5, "N31–C32": 1.48, "N31–C36": 1.48}, "bader_charge_e": 0.26, "bader_charges_e": {"Ni1": 0.9, "C2": 0.01, "C6": 0.71, "O8": -1.08, "C9": 0.25, "N12": -0.9, "C13": 0.29, "C17": 0.3, "C21": 0.03, "C25": 0.55, "O27": -1.02, "C28": 0.28, "N31": -0.91, "C32": 0.3, "C36": 0.28}, "work_function_eV": {"the_layer_alone": 4.01, "with_it": 3.17}, "wavenumbers_cm-1": "162i 29 41 50 56 67 80 101 112 134 149 152 187 200 212 219 232 240 248 252 263 279 287 303 308 315 330 371 375 407 417 433 485 485 497 511 521 543 581 632 673 815 820 824 855 896 907 926 945 955 968 990 997 1002 1060 1070 1078 1084 1112 1124 1156 1165 1173 1199 1224 1228 1250 1255 1277 1293 1309 1315 1342 1347 1354 1378 1381 1382 1401 1404 1406 1413 1420 1426 1428 1429 1433 1434 1439 1444 1446 1447 1453 1456 2803 2871 2884 2907 2909 2920 2930 2933 2938 2941 2959 2984 3007 3013 3015 3018 3021 3034 3037 3054 3063 3073 3078", "to_the_nearest_spectators_Å": ["H38–H(l) 2.01", "H11–H(l) 2.08", "H18–H(l) 2.14"], "structure_Å": "Ni1 0.00 0.00 4.70; C2 2.69 -2.38 2.95; H3 3.54 -1.71 2.76; H4 2.64 -3.13 2.15; H5 2.89 -2.93 3.90; C6 1.43 -1.61 3.09; H7 1.36 -1.28 1.17; O8 1.48 -0.46 3.68; C9 0.09 -2.29 3.20; H10 -0.58 -1.97 2.39; H11 0.16 -3.39 3.16; N12 -0.53 -1.86 4.51; C13 0.11 -2.57 5.64; H14 1.19 -2.37 5.65; H15 -0.06 -3.66 5.55; H16 -0.33 -2.20 6.58; C17 -1.98 -2.14 4.51; H18 -2.14 -3.23 4.47; H19 -2.44 -1.67 3.64; H20 -2.41 -1.72 5.43; C21 -2.43 2.01 7.21; H22 -3.41 1.52 7.10; H23 -2.60 3.09 7.37; H24 -1.94 1.60 8.10; C25 -1.59 1.76 5.97; H26 -2.12 2.21 5.10; O27 -1.41 0.37 5.78; C28 -0.20 2.37 6.08; H29 -0.18 3.48 6.03; H30 0.26 2.04 7.02; N31 0.62 1.81 4.96; C32 2.06 1.87 5.30; H33 2.36 2.92 5.47; H34 2.24 1.29 6.21; H35 2.65 1.45 4.48; C36 0.38 2.55 3.70; H37 0.91 2.04 2.87; H38 0.75 3.58 3.79; H39 -0.69 2.57 3.47; Ni(s) 1.13 -0.77 -0.31; H(l) 0.94 5.51 3.27; H(l) 1.29 -4.86 2.21; H(l) -2.91 -5.00 3.55"}}, "notes": ["Ni(dmap)2* is bound differently on the clean face (O to 1 Al (×2)), so the two faces' values are of unlike states.", "In RPBE the reactant lies above the free molecule at this structure, so barriers and rates from that state mean little there."], "run_times": ["a search for a fragment's layers with the learned potential PET-MAD (238 atoms): 16,288 s on 16 vCPUs (Intel Xeon).", "anneals by molecular dynamics, and relaxations with a learned potential, and not DFT (168 atoms): 111 s on one shared H100.", "relaxations with a learned potential, and not DFT (168 atoms): 2 s on one shared H100.", "rev-vdW-DF2 relaxation of a slab in our DFT code, 4 runs (168 atoms): 403 to 676 s each on 16 vCPUs (AMD EPYC, Intel Xeon).", "rev-vdW-DF2 single point on a slab in our DFT code, with a search for lower electronic states, 2 runs (168 atoms): 51 to 337 s each on 16 vCPUs (AMD EPYC).", "a search for a fragment's poses with the learned potential PET-MAD (151 atoms): 1,405 s on 16 vCPUs (AMD EPYC).", "a search for a step's saddles with the learned potential PET-MAD, 3 runs (151 to 207 atoms): 1,856 to 3,631 s each on 16 vCPUs (AMD EPYC, Intel Xeon).", "a search for a fragment's poses among spectators with the learned potential PET-MAD (207 atoms): 1,137 s on 16 vCPUs (AMD EPYC).", "rev-vdW-DF2 search for a saddle and its ends in our DFT code, with the learned potential PET-MAD choosing the steps, 3 runs (207 atoms): 1,352 to 10,038 s each on 16 vCPUs (AMD EPYC, Intel Xeon).", "a run of our DFT code that needed more memory (168 atoms): 612 s on 16 vCPUs (AMD EPYC).", "rev-vdW-DF2 single point on a slab in our DFT code, with a search for lower electronic states, 2 runs (168 to 207 atoms): 288 to 639 s each on 32 vCPUs (AMD EPYC, Intel Xeon).", "r²SCAN+rVV10 single point on a slab in our DFT code, with a search for lower electronic states (168 atoms): 457 s on 16 vCPUs (Intel Xeon).", "optB88-vdW single point on a slab in our DFT code, with a search for lower electronic states (168 atoms): 176 s on 16 vCPUs (Intel Xeon).", "RPBE single point on a slab in our DFT code, with a search for lower electronic states (168 atoms): 138 s on 16 vCPUs (Intel Xeon).", "r²SCAN+rVV10 single point on a slab in our DFT code, with a search for lower electronic states (207 atoms): 196 s on 32 vCPUs (AMD EPYC).", "optB88-vdW single point on a slab in our DFT code, with a search for lower electronic states (207 atoms): 94 s on 32 vCPUs (Intel Xeon).", "RPBE single point on a slab in our DFT code, with a search for lower electronic states (207 atoms): 64 s on 32 vCPUs (AMD EPYC).", "rev-vdW-DF2 force constants of an adsorbate by finite differences in our DFT code, 7 runs (207 atoms): 1,170 to 4,085 s each on 16 vCPUs (AMD EPYC, Intel Xeon)."]}